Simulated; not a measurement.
{"formula": "K3CeCu2Cl9", "space_group": "C2/m", "property": "relaxed structure and formation energy", "method": {"name": "r²SCAN+rVV10", "program": "dft", "known_error": "On compounds with a large volume per atom in our tests, it missed measured formation enthalpies by 0.06 eV per atom and volumes by 1.7% on average. Its competing phases and elements may have used any of our builds. Put on one zero, their energies agreed within 0.13 meV per atom in nine of ten, but about one magnetic run in fifty ended in another state."}, "notes": ["A learned potential took the relaxation's first steps, and DFT finished it. No distortion of lower symmetry was looked for, except any that an order of spins or orbitals brings, so the crystal may be unstable against one.", "The hull is built from a list of measured and predicted phases of these elements, in the same method. Most of those were relaxed by a learned potential and then loosely by DFT, which in a few left the potential's cell as it was.", "In our tests the cohesive energies of 22 transition metals missed by 0.4 eV per atom on average, and a compound carries its elements' errors in proportion.", "The states at the Fermi level are averaged over about 0.1 eV.", "A label such as K1 counts that element's sites, in the structure's order.", "The formation energy is relative to bcc K, fcc Ce, fcc Cu and Cl₂ molecules.", "Our list of phases has no other structure of this formula, so none was compared.", "r²SCAN leaves the 4f electron of trivalent Ce at the Fermi level, which can make an insulator a metal. A partly filled 4f shell has several states in r²SCAN, and a calculation can end in one that is up to 0.1 eV per atom above the lowest. r²SCAN binds monovalent Cu in halides too weakly against divalent Cu and the metal, by 0.3 to 0.5 eV for each Cu atom in our tests against measurement. So it makes the real CuCl, CuBr and CuI unstable, and halides with less Cu too stable.", "Without a U, r²SCAN+rVV10 can turn an insulating oxide or halide with moments into a metal.", "r²SCAN+rVV10 can give a metal moments that are too large, or that the real one lacks, and can choose the wrong order.", "The moment on Ce is the spin alone, without the orbital moment, which opposes the spin and is usually larger."], "values": {"formation_energy_eV_per_atom": -1.865, "energy_above_hull_meV_per_atom": 66, "cohesive_energy_eV_per_atom": 3.68, "band_gap_eV": 0.0, "states_at_fermi_level_per_eV_per_atom": 0.45, "unenhanced_sommerfeld_coefficient_mJ_per_K2_per_mol_of_atoms": 1.06, "density_g_per_cm3": 2.99, "volume_Å3_per_atom": 26.03, "magnetic_order": "ferromagnetic", "kind_of_order_is_decided_in_this_method": true, "net_moment_μB_per_formula_unit": 1.53, "dimensions_of_bonding": 3, "is_polar": false, "nearest_neighbours_Å": {"Cu–Cl": 2.37, "Ce–Cl": 2.67, "K–Cl": 3.18}, "neighbours": {"K1": "12 Cl at 3.18 to 3.80 Å [KCl₁₂ cuboctahedron]", "K2": "11 Cl (7 at 3.22 to 3.48 and 4 at 3.91 to 3.95 Å) and 1 Cu at 3.76 Å [1 more Cl at 4.33 Å]", "Ce": "6 Cl (2 at 2.67 and 4 at 2.69 Å) [CeCl₆ octahedron, angles 86 to 94°]", "Cu": "6 Cl (5 at 2.37 to 2.49 and 1 at 2.80 Å) [CuCl₆ octahedron, uneven bonds, angles 83 to 97°]", "Cl1 and Cl2": "2 Cu at 2.37 to 2.49 Å (180° apart) and 4 K at 3.22 to 3.60 Å", "Cl3": "1 Ce at 2.67 Å, 1 Cu at 2.80 Å and 3 K (1 at 3.18 and 2 at 3.48 Å)", "Cl4": "1 Cu at 2.45 Å, 1 Ce at 2.69 Å and 4 K (1 at 3.37 and 3 at 3.80 to 3.95 Å)"}, "lowest_mixture_of_other_formulas": [{"formula": "K2CeCl5", "space_group": "Pnma", "share_of_atoms": 0.533, "formation_energy_eV_per_atom": -2.569, "structure_is_from": "the Materials Project"}, {"formula": "K2Cu2Cl5", "space_group": "Ima2", "share_of_atoms": 0.2, "formation_energy_eV_per_atom": -1.447, "structure_is_from": "Alexandria"}, {"formula": "Cu3Cl4", "space_group": "I-42m", "share_of_atoms": 0.156, "formation_energy_eV_per_atom": -0.725, "structure_is_from": "OQMD"}, {"formula": "KCuCl3", "space_group": "P2_1/c", "share_of_atoms": 0.111, "formation_energy_eV_per_atom": -1.425, "structure_is_from": "the Materials Project"}], "energy_above_that_mixture_meV_per_atom": 66}, "structure": {"cell": {"a": 12.62, "b": 6.922, "c": 8.951, "beta": 92.74}, "sites": [["K", "2a", 0, 0, 0], ["K", "4i", 0.3298, 0, 0.7207], ["Ce", "2c", 0, 0, 0.5], ["Cu", "4i", 0.3347, 0, 0.1407], ["Cl", "2b", 0, 0.5, 0], ["Cl", "4e", 0.25, 0.25, 0], ["Cl", "4i", 0.1483, 0, 0.2976], ["Cl", "8j", 0.1074, 0.2644, 0.6675]], "relaxed_in": "r²SCAN+rVV10", "before_relaxation": {"source": "a calculated one from the Alexandria database", "space_group": "P-3m1", "cell": {"a": 7.205, "c": 9.087}, "sites": [["K", "1a", 0, 0, 0], ["K", "2d", "1/3", "2/3", 0.2741], ["Ce", "1b", 0, 0, 0.5], ["Cu", "2d", "1/3", "2/3", 0.862], ["Cl", "3e", 0.5, 0, 0], ["Cl", "6i", 0.1716, 0.8284, 0.6762]]}}, "notes_on_the_results": {"notes": ["The crystal's relaxation began in space group P-3m1 with 15 atoms in the primitive cell, and didn't keep that symmetry.", "Through its 6 Cl, Ce shares corners with 6 Cu. Through its 6 Cl, Cu shares corners with 3 Ce and 3 Cu (Cu–Cl–Cu 180°). That count leaves out K.", "Its Fermi level lies about 0.4 eV below a gap of about 0.6 eV, with 1 hole between them for every 15 atoms."]}, "run_times": {"relaxation_and_ground_state": ["The learned potential PET-MAD, first guess at the structure, which DFT may not use (15 atoms): 15 s on 4 vCPUs (AMD EPYC).", "r²SCAN+rVV10 single point, 3 runs (15 atoms): from 39 s (4×4×4 k-mesh, light settings) to 59 s (36 k-points, spin-polarised) on 4 vCPUs (Intel Xeon), summing to 2.4 min.", "r²SCAN+rVV10 single point, 17 runs (spin-polarised): from 6 s (15 atoms, 4×4×4 k-mesh, light settings) to 79 s (30 atoms, 144 k-points) on 16 vCPUs (Intel Xeon), summing to 7.6 min.", "r²SCAN+rVV10 relaxation, 2 runs (spin-polarised): 58 s (15 atoms, 108 k-points, 7 steps) and 1.8 min (30 atoms, 60 k-points, 8 steps) on 16 vCPUs (Intel Xeon).", "r²SCAN+rVV10 single point with band energies, 2 runs (15 atoms, 240 k-points, spin-polarised): 51 s (bands at 32 k-points) and 72 s (bands at 164 k-points) on 16 vCPUs (Intel Xeon).", "Together these used 3.5 vCPU-hours."]}}